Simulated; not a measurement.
{"formula": "La3PdSi2", "space_group": "Pnma", "property": "magnetic moments under pressure", "method": {"name": "r²SCAN, from cells of slightly less and more volume with the shape and atoms relaxed, at 0 K", "program": "dft", "known_error": "In our tests of r²SCAN on three strongly magnetic metals, the net moment's fall with pressure was within 12% of the measured one in two of them, but three times too small in YFe₂, and in 29 crystals whose d ln m/d ln V was 1 or more, another meta-GGA found no magnetic order in half, and typically differed by a factor of two in the rest."}, "caution": "The crystal's structure or ground state is in some doubt; see the notes after the results.", "values": {"log_moment_slope_with_log_volume": -0.1, "hydrostatic_bulk_modulus_GPa": 55.2}, "structure": {"cell": {"a": 12.065, "b": 4.433, "c": 12.104}, "sites": [["La", "4c", 0.0578, 0.25, 0.1285], ["La", "4c", 0.2132, 0.25, 0.8075], ["La", "4c", 0.3798, 0.25, 0.0575], ["Pd", "4c", 0.1259, 0.25, 0.3715], ["Si", "4c", 0.3062, 0.25, 0.4949], ["Si", "4c", 0.4761, 0.25, 0.8132]], "relaxed_in": "r²SCAN", "starting_structure": "a calculated one from the Alexandria database"}, "ground_state": {"method": "r²SCAN", "program": "dft", "energy_above_hull_meV_per_atom": 1, "magnetic_order": "ferromagnetic", "kind_of_order_is_decided_in_this_method": false}, "notes_on_the_results": {"notes": ["With 2% less and more volume (steps of 0.02 in ln V), and the shape and atoms relaxed, in the same magnetic order, the pressure changes by +1.10 and −1.11 GPa, which is a bulk modulus of 55.2 GPa. Each 1% of volume changes a by 0.24%, b by 0.21% and c by 0.55%.", "The integral of the spin density's size, which is 0.17 μB per atom, changes by +0.39% when squeezed and by 0.00% when stretched, so d ln m/d ln V is −0.10. The net moment changes by −0.013 and +0.008 μB per formula unit.", "The remaining notes are on the crystal's structure and ground state.", "The magnetic order is undecided, since a rougher run with opposed spins, which are slight within the atomic spheres, ended near or below parallel spins and wasn't followed up. DFT often gives a metal weak moments that the real one lacks, so this one's may not be real."]}, "run_times": {"this_property": ["r²SCAN relaxation in a fixed cell, 8 runs (24 atoms, 144 k-points, spin-polarised): from 3.0 min to 8.1 min (both of those: 4 steps) on 16 vCPUs (Intel Xeon), summing to 40 min."]}}